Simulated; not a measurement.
{"formula": "Mn2NbTe3", "space_group": "P2_1/m", "property": "electric field gradients and quadrupole couplings", "method": {"name": "r²SCAN+rVV10", "program": "dft", "known_error": "In our tests on 74 crystals, none a known magnet or with a U, 83 quadrupole couplings lay typically 10% from the measured ones, but small ones can be far off, and in four salts with nearly degenerate d orbitals Fe's Mössbauer splittings were mostly 1.6 to 3 times too large."}, "notes": ["The gradients are for atoms at rest. Vzz is the tensor's principal value of largest size. A coupling is the size of eQVzz/h, for the isotope's tabulated quadrupole moment Q (Stone, IAEA, INDC(NDS)-0833, 2021). A site's number counts its element's sites in the structure's order.", "Spin–orbit coupling is left out, which can move the gradients at and beside Te. In our tests it moved some heavy elements' by next to nothing, and Bi's in Bi₂Se₃ by over half.", "The gradients are those of the magnetic state, whose order, uneven filling of the orbitals or slight distortion can give a site a gradient or an asymmetry that the structure's symmetry forbids. Where it makes a site's atoms differ, the largest is given. An NQR line leaves out the hyperfine field of that order, which would split it.", "The remaining notes are on the crystal's structure and ground state.", "The ground state's band edges weren't searched for again with spin–orbit coupling, so its gap with that may be too wide. The ground state's two gaps alone don't show whether spin–orbit coupling has inverted the bands.", "r²SCAN+rVV10 can choose the wrong magnetic order, or give one to a crystal that really has none."], "caution": "Some of these results are doubtful; see the notes after them.", "structure": {"cell": {"a": 7.523, "b": 4.209, "c": 10.45, "beta": 104.65}, "sites": [["Mn", "2e", 0.0641, 0.25, 0.4255], ["Mn", "2e", 0.6113, 0.25, 0.0885], ["Nb", "2e", 0.1567, 0.25, 0.6909], ["Te", "2e", 0.5452, 0.25, 0.8205], ["Te", "2e", 0.7232, 0.25, 0.4803], ["Te", "2e", 0.9777, 0.25, 0.1638]], "relaxed_in": "r²SCAN+rVV10", "starting_structure": "a calculated one from the Alexandria database"}, "values": {"sites": {"Mn1": {"Vzz_1e21_V_per_m2": 4.31, "asymmetry": 0.42, "isotope": "55Mn", "quadrupole_coupling_size_MHz": 34.4, "highest_NQR_line_MHz": 10.0}, "Mn2": {"Vzz_1e21_V_per_m2": 1.17, "asymmetry": 0.25, "isotope": "55Mn", "quadrupole_coupling_size_MHz": 9.33, "highest_NQR_line_MHz": 2.77}, "Nb": {"Vzz_1e21_V_per_m2": 4.08, "asymmetry": 0.28, "Vzz_axis": "along a", "isotope": "93Nb", "quadrupole_coupling_size_MHz": 31.5, "highest_NQR_line_MHz": 5.22}, "Te1": {"Vzz_1e21_V_per_m2": 6.41, "asymmetry": 0.12}, "Te2": {"Vzz_1e21_V_per_m2": 8.79, "asymmetry": 0.91}, "Te3": {"Vzz_1e21_V_per_m2": -6.26, "asymmetry": 0.37}}}, "ground_state": {"method": "r²SCAN+rVV10", "program": "dft", "energy_above_hull_meV_per_atom": 93, "magnetic_order": "antiferromagnetic"}, "notes_on_the_results": {"notes": ["By Löwdin's projections, Nb's d orbitals hold 4.35 electrons, and dxy + dx²−y² − (dxz + dyz)/2 − dz² is +0.17, with z along the axis of Vzz. These counts move charge from anions to cations, so they compare only between sites with like neighbours, and to about 0.03 electron. A positive imbalance makes Vzz more positive, but uneven p orbitals, which aren't counted, often outweigh it.", "Where the asymmetry is near 1, Vzz's sign and axis say little.", "The remaining notes are on the crystal's structure and ground state.", "Calculated moments can open a gap as narrow as this crystal's in one that is really a metal, as r²SCAN's do in TaSe₂, though a real gap may also be wider."]}, "run_times": {"this_property": ["r²SCAN+rVV10 single point with electric field gradients (24 atoms, 60 k-points, spin-polarised): 96 s on 16 vCPUs (AMD EPYC).", "r²SCAN+rVV10 single point (24 atoms, 60 k-points, spin-polarised): 2.1 min on 16 vCPUs (Intel Xeon).", "Together these used 59 vCPU-minutes."]}}